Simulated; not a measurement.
{"formula": "Sm2Pd2Cd", "space_group": "P4/mbm", "property": "optical response and colour of a metal", "method": {"name": "r²SCAN", "program": "our DFT code", "known_error": "In our tests on 21 metals, its reflectance near 633 nm missed the measured one by 4 percentage points in the median, but by 19 to 28 in copper, TiN and AuAl₂, and in an earlier test by 38 in VN."}, "notes": ["The spectrum is that of independent particles, without local fields or spin–orbit coupling. The free electrons' damping isn't calculated, but taken as 0.1 eV. The transitions between bands are smeared by 0.1 eV, and their lifetimes, which would smooth peaks and dips, are left out.", "A reflectance is a flat surface's at normal incidence, and the colour is that of its mirror reflection in daylight. They and ε are means over polarisations. The film is free-standing and has that mean ε, and the sunlight is AM1.5G. The sphere is far smaller than the wavelength, and a value for a range is a mean over photon energy. The dip is the lowest clear local minimum from 390 to 750 nm, and its place is only rough.", "The 4f electrons of Sm are held in the core, so every transition from or to them is missing.", "The lowest plasmon is taken as the first energy at which ε₁ rises through zero with an ε₂ under 2, or under 5 if that zero is sharp. The strongest peak of energy loss can lie far higher. Over 8 eV ε₁ often grazes zero, so the plasmon can be many eV wide, and another zero could have counted. Its energy hasn't been tested against measurement.", "The remaining notes are on the crystal's structure and ground state.", "Sm is calculated as trivalent, with its 4f electrons held in the core, so their moment and levels are left out. Its PAW file is pslibrary's, regenerated with an added f projector that was set by agreement with VASP."], "structure": {"cell": {"a": 7.731, "c": 3.816}, "sites": [["Sm", "4g", 0.1738, 0.6738, 0], ["Pd", "4h", 0.3724, 0.8724, 0.5], ["Cd", "2b", 0, 0, 0.5]], "relaxed_in": "r²SCAN", "starting_structure": "a calculated one from the Materials Project"}, "values": {"unscreened_plasma_energy_of_free_electrons_eV": 3.81, "least_unscreened_plasma_energy_over_polarisations_eV": 3.58, "polarisation_of_plasmon_and_onset": "none, as they are those of the mean ε", "lowest_plasmon_eV": 10.96, "interband_onset_eV": null, "reflectance_percent": {"450 nm": 45, "550 nm": 48, "633 nm": 51, "650 nm": 53}, "permittivity_at_633_nm": {"ε1": -2.9, "ε2": 13}, "dip_in_reflectance": {"wavelength_nm": 440, "reflectance_percent": 45}, "interband_ε2": {"0.5 eV": 70, "0.75 eV": 63, "1 eV": 41, "1.25 eV": 24, "1.5 eV": 18, "2 eV": 12, "3 eV": 14, "5 eV": 5.9}, "plasmonic_quality_−ε1/ε2_at_633_nm": 0.23, "colour_CIELAB": {"L*": 75, "a*": -1, "b*": 2, "C*": 2}, "sunlight_absorbed_by_an_opaque_piece_percent": 40, "daylight_through_a_10_nm_film_percent": 33, "width_of_hyperbolic_range_eV": 0.0, "absorption_of_a_small_sphere_in_water_um2_per_um3": {"400 to 700 nm": 20, "700 to 1350 nm": 6.0}, "mean_interband_ε2_from_800_to_2500_nm": 41}, "ground_state": {"method": "r²SCAN", "program": "our DFT code", "energy_above_hull_meV_per_atom": 0, "magnetic_order_without_4f_moments": "none"}, "notes_on_the_results": {"notes": ["The free electrons' plasma energy is 3.81 eV (3.9 across c and 3.6 along c). The mean ε₁ first rises through zero at 2.77 eV, but with an ε₂ of 12 that is too damped to count as a plasmon. The lowest zero that is sharp, or has little loss, is the plasmon at 10.96 eV.", "The mean ε₂ of the transitions between bands is already over 1 at 0.3 eV, the lowest energy that is looked at, so no onset is given. A clear window, in which it stays under 1 just above the plasmon, is looked for only where the plasmon lies under 5 eV.", "At 633 nm, depending on the polarisation, it reflects 54% across c and 45% along c, a contrast of 9 points.", "The absorption of a small sphere of it in water has no strong, clear peak between 0.5 and 5 eV, but rises to 82 μm² per μm³ by 5 eV. The sphere's plasmon needs ε₁ near −3.5 and a small ε₂.", "From 2.02 eV to 2.99 eV, ε₁ is negative for one polarisation and positive for another. But to count as hyperbolic it has to be larger in size than ε₂ in both, and no such range is 0.05 eV wide. Within that stretch it comes nearest at 2.48 eV, where ε is −3.9 + 11i across c and 5.4 + 15i along c."]}, "run_times": {"this_property": ["Our DFT code, r²SCAN single point with independent-particle optics (10 atoms, 252 k-points, 105 empty bands): 58 min on 4 vCPUs (AMD EPYC)."]}}